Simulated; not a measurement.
{"formula": "YBiSe3", "space_group": "P2_1/m", "property": "point defect", "of": {"defect": "Bi on Y's site"}, "method": {"name": "HSE06 supercell at one k-point, with the atoms held where r²SCAN+rVV10 left them after a search in PBEsol, and corrected for its size", "program": "VASP 6.6.1, with our DFT code for the band gap and the permittivities, and pydefect 0.10.1 for the correction"}, "notes": ["Charges from +2 to 0 were calculated, in a supercell of 50 atoms whose images lie 10.9 Å apart. There, at one mean-value k-point, away from Γ, VASP relaxed ten defect structures with PBEsol, and then, with r²SCAN+rVV10, the best at each charge that the defect held. A relaxation stops, often at its first step in the second functional, once it is predicted to gain under 4 meV more in the first or 8 meV in the second, and that gain is counted. One that runs out of steps may have up to 50 meV left. The size correction (after Kumagai and Oba) uses a static permittivity of 12 to 38 by axis.", "Only the nearest neighbours are listed, so longer bonds may be left out.", "The remaining notes are on the crystal's structure and ground state.", "Without spin–orbit coupling, the gap in r²SCAN+rVV10 of a compound of Pb, Bi or Po can be far wider than the real one, as it is in PbTe and Bi₂Te₃.", "With spin–orbit coupling a gap in r²SCAN+rVV10 is usually too narrow, so it needn't be nearer the real one than the gap without."], "caution": "Some of these results are doubtful; see the notes after them.", "structure": {"cell": {"a": 7.117, "b": 4.118, "c": 10.389, "beta": 100.81}, "sites": [["Y", "2e", 0.235, 0.25, 0.4784], ["Bi", "2e", 0.3505, 0.25, 0.8555], ["Se", "2e", 0.5559, 0.25, 0.3531], ["Se", "2e", 0.748, 0.25, -0.0154], ["Se", "2e", 0.9761, 0.25, 0.6638]], "relaxed_in": "r²SCAN+rVV10", "starting_structure": "a calculated one from the Alexandria database"}, "values": {"host_band_gap_eV": 1.92, "stable_charges": [0], "further_charges_may_be_stable": true, "transition_levels": []}, "ground_state": {"method": "r²SCAN+rVV10", "program": "our DFT code", "energy_above_hull_meV_per_atom": 36, "magnetic_order": "none"}, "notes_on_the_results": {"notes": ["VASP then ran HSE06 on one of the defect's structures and on the perfect cell, with the atoms held. Those are the states that were stable in r²SCAN or might become so, and the hybrid hasn't tested any other charge. The valence-band top is the perfect cell's highest level, moved by r²SCAN's step from its k-point to the true top, and the gap of 1.9 eV is HSE06's by our DFT code. These values leave out spin–orbit coupling, which narrows the ground state's gap by 0.78 eV.", "The defect is neutral at every Fermi level, with no level found in the gap. No positive state was found to be stable in the gap. No negative state was found to be stable in the gap.", "Counting from the valence-band top, the study from r²SCAN+rVV10's energies, in the same gap, has no level in the gap.", "At a charge of 0, it has 6 Se at 2.83 to 3.06 Å, where Y had 6 Se at 2.80 to 2.92 Å.", "No run was made at a negative charge, since the search stops where PBEsol shows no level of the defect's own for more electrons, so such a state isn't ruled out."], "on_the_method": {"known_error": "This sort of defect wasn't checked systematically, but donors' levels deeper than 0.1 eV were 0.3 eV from measured ones on average, and anion vacancies' 0.5 eV."}}, "run_times": {"this_property": ["Our DFT code, r²SCAN single point, 2 runs (10 atoms): 10 s (36 k-points) and 18 s (144 k-points) on 4 vCPUs (AMD EPYC).", "Our DFT code, r²SCAN single point with band energies (10 atoms, 36 k-points, bands at 89 k-points): 8 s on 16 vCPUs (AMD EPYC).", "Our DFT code, r²SCAN single point with band energies, 2 runs (10 atoms, 36 k-points): 14 s (bands at 19 k-points) and 16 s (bands at 41 k-points) on 4 vCPUs (AMD EPYC).", "Our DFT code, HSE06 single point with band energies (10 atoms, 36 k-points, bands at 5 k-points): 2.4 min on 16 vCPUs (AMD EPYC).", "Our DFT code, r²SCAN single point with band energies (10 atoms, 72 k-points, bands at 4 k-points): 16 s on 4 vCPUs (AMD EPYC).", "Our DFT code, r²SCAN DFPT Γ-point phonons, permittivity and Born charges with their ground state (10 atoms, 48 k-points, further k-points of its own for the field's response): 1.7 min on 16 vCPUs (AMD EPYC).", "pydefect, finite-size charge corrections, 5 runs: 2 to 4 s each on 4 vCPUs (AMD EPYC), summing to 15 s.", "Its runs, timed or not, include those on the perfect crystal, and the semilocal search for the defect's structures."]}}